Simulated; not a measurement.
{"formula": "InVO4", "space_group": "Cmcm", "property": "Bader charges", "method": {"name": "r²SCAN, with Bader's analysis of the density", "program": "our DFT code", "known_error": "In our tests on over 100 crystals, our DFT code's and VASP's mean charges of an element differed by 0.01 e in the median, and by about 0.3 e at most, in perchlorates, where our DFT code's match a calculation with all the electrons."}, "notes": ["Sites are numbered by element in the order of the structure's list, and are given only where an element's atoms differ by 0.05 e or more.", "A Bader charge is not an oxidation state: in a salt it's usually smaller, and in an alloy it also counts how the atoms share the space.", "Our own script averages the atoms' charges, and gives any maximum of the density on a bond between two like atoms of a non-metal or metalloid to those atoms.", "The remaining notes are on the crystal's structure and ground state.", "In our tests on thirteen oxides of pentavalent V, the gap in r²SCAN was from 13% narrower than the measured one to 30% wider, and more often wider."], "values": {"mean_charges_e": {"In": 2.06, "V": 2.28, "O": -1.08}, "charges_of_unlike_sites_e": {"O1": -1.0, "O2": -1.17}, "mean_basin_volumes_Å3": {"In": 11.6, "V": 7.7, "O": 15.5}}, "structure": {"cell": {"a": 5.745, "b": 8.523, "c": 6.645}, "sites": [["In", "4a", 0, 0, 0], ["V", "4c", 0, 0.3599, 0.25], ["O", "8f", 0, 0.248, 0.0458], ["O", "8g", 0.2431, 0.9752, 0.25]], "relaxed_in": "r²SCAN", "starting_structure": "a measured one from the Crystallography Open Database"}, "ground_state": {"method": "r²SCAN", "program": "our DFT code", "energy_above_hull_meV_per_atom": 0, "magnetic_order": "none"}, "run_times": {"this_property": ["Our DFT code, r²SCAN single point with Bader charges (12 atoms, 240 k-points): 9 s on 4 vCPUs (AMD EPYC)."]}}